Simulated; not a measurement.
{"material": "NbAl₃ on Ge(111)", "family": "metallic compounds on silicon and germanium", "design": {"semiconductor": "Ge", "face": "(111)", "contact": "NbAl3"}, "name": "NbAl₃ on Ge(111)", "semiconductor": "Ge", "semiconductor_face": "(111)", "contact": "NbAl3", "contact_structure": "D0₂₂", "contact_space_group": "I4/mmm", "spin": "none, so any magnetic order is left out", "terminating_element": null, "segregated_element": null, "method": "Periodic cells of alternating semiconductor and contact, each with two interfaces and its own orientation of the contact, which takes the strain. The learned potential PET-MAD chose each cell's endings and arrangement. Our DFT code then relaxed all but the semiconductor's middle in r²SCAN (PAW, 480 eV). A barrier joins r²SCAN's Fermi level to the bulk's HSE06 band edges through the electrostatic potential in that middle, with spin–orbit coupling in the valence edge. It and the interface energy are means of the cell's two interfaces. The interface energy is against the bulk semiconductor and the strained contact, whose strain energy is the learned potential's, at the chemical potentials given, which are in the middle of any range that is left free, and against the pure element for any added atoms. That with no reservoir has each cell at the potentials that favour it least, of those that the two crystals allow. A relaxation has settled once its forces are under 0.12 eV/Å and the next step promises under 0.03 eV, or once they are under 0.35 eV/Å and two steps have gained under 0.03 eV.", "check_against_measurements": {"summary": "This method failed its comparison with measurements on such contacts. Against published barriers of 12 compound contacts on Si and Ge, half of them sputtered nitrides and most with one reading, it was 0.30 eV off (root mean square). The difference between two contacts was 0.36 eV off, which is worse than the 0.26 eV of predicting none, and had the right sign in only 7 of 18 pairs that differ by 0.2 eV or more. Three of the nitrides, including the worst miss, had an amorphous layer at the interface, which the calculation lacks, but it fails without them too. SiGe and interface energies are unchecked. So these values are this method's, and aren't known to be a real contact's.", "properties": {}}, "known_limit": "In the comparison with measurements, six of the seven contacts on Ge whose electron barriers were calculated under 0.35 eV measure 0.49 to 0.60 eV. So a low calculated electron barrier on Ge, or a high one for holes, is probably not a real contact's.", "notes": ["every interface is clean and at 0 K; the search lets the outer 3 to 4 Å of each crystal mix, which for a reactive metal can take up most or all of the contact, as that may be only 11 Å thick", "the search is short and can miss the lowest arrangement, and the barriers have no image lowering or band bending", "the k-mesh is shifted to leave out the zone's centre, so states at a band's very edge aren't sampled; a negative barrier means that the Fermi level lies in the band, and its size is rough", "VASP supplied the band edges' small steps from the k-mesh to the true extrema, and the spin–orbit shift"], "caution": "Some of these results are doubtful; see the notes after them.", "electron_barrier_eV": 0.69, "hole_barrier_eV": -0.03, "hse06_band_gap_eV": 0.65, "interface_energy_J_per_m2": 1.25, "interface_energy_with_no_reservoir_J_per_m2": 1.36, "values_are": "means over the cells", "cells_without_a_result": 0, "barrier_standard_error_eV": 0.08, "barrier_standard_error_is": "from the 0.14 eV by which such a contact's cells usually scatter", "chemical_potentials_against_the_elements_eV": {"Ge": 0.0, "Nb": -0.96, "Al": -0.32}, "cells": [{"contact_face": "(101)", "contact_strains_percent": [6.3, -2.9], "area_angstrom2": 111.6, "formula": "Al72Ge111Nb24", "electron_barrier_eV": 0.66, "hole_barrier_eV": -0.01, "interface_energy_J_per_m2": 1.16, "rough_electron_barriers_at_the_semiconductors_upper_and_lower_faces_from_the_field_in_its_middle_eV": [0.54, 0.78], "k_mesh": [4, 4, 1], "largest_force_eV_per_angstrom": 0.055, "relaxation_settled": true, "thickest_mixed_layer_angstrom": 0.7, "contact_atoms": 96, "contact_atoms_over_3.6_angstrom_from_the_semiconductors": 60, "structure_from_the_learned_potential": {"lattice_angstrom": [[-2.007, 10.427, 0.0], [-10.033, -3.476, 0.0], [0.393, 0.693, 37.05]], "species": ["Al", "Al", "Al", "Al", "Al", "Al", "Nb", "Nb", "Nb", "Nb", "Nb", "Nb", "Al", "Al", "Al", "Al", "Al", "Al", "Ge", "Al", "Al", "Al", "Al", "Al", "Ge", "Ge", "Ge", "Ge", "Ge", "Ge", "Ge", "Ge", "Ge", "Ge", "Ge", "Ge", "Ge", "Ge", "Ge", "Ge", "Ge", "Ge", "Ge", "Ge", "Ge", "Ge", "Ge", "Ge", "Ge", "Ge", "Ge", "Ge", "Ge", "Ge", "Ge", "Ge", "Ge", "Ge", "Ge", "Ge", "Ge", "Ge", "Ge", "Ge", "Ge", "Ge", "Ge", "Ge", "Ge", "Ge", "Ge", "Ge", "Ge", "Ge", "Ge", "Ge", "Ge", "Ge", "Ge", "Ge", "Ge", "Ge", "Ge", "Ge", "Ge", "Ge", "Ge", "Ge", "Ge", "Ge", "Ge", "Ge", "Ge", "Ge", "Ge", "Ge", "Ge", "Ge", "Ge", "Ge", "Ge", "Ge", "Ge", "Ge", "Ge", "Ge", "Ge", "Ge", "Ge", "Ge", "Ge", "Ge", "Ge", "Ge", "Ge", "Ge", "Ge", "Ge", "Ge", "Ge", "Ge", "Ge", "Ge", "Ge", "Ge", "Al", "Ge", "Ge", "Ge", "Ge", "Ge", "Ge", "Ge", "Ge", "Ge", "Al", "Al", "Al", "Al", "Al", "Al", "Nb", "Nb", "Nb", "Nb", "Nb", "Nb", "Al", "Al", "Al", "Al", "Al", "Al", "Al", "Al", "Al", "Al", "Al", "Al", "Al", "Al", "Al", "Al", "Al", "Al", "Nb", "Nb", "Nb", "Nb", "Nb", "Nb", "Al", "Al", "Al", "Al", "Al", "Al", "Al", "Al", "Al", "Al", "Al", "Al", "Al", "Al", "Al", "Al", "Al", "Al", "Nb", "Nb", "Nb", "Nb", "Nb", "Nb", "Al", "Al", "Al", "Al", "Al", "Al", "Al", "Al", "Al", "Al", "Al", "Al"], "cartesian_positions_angstrom": [[-1.222, 5.205, -14.238], [-7.563, 1.151, -14.242], [-3.839, 0.515, -14.188], [-4.893, 5.788, -14.192], [-0.197, -0.013, -14.148], [-8.613, 6.332, -14.11], [-5.4, 2.854, -13.392], [-9.083, 3.424, -13.415], [-2.699, 7.454, -13.34], [-1.712, 2.275, -13.27], [-8.057, -1.793, -13.193], [-6.377, 8.058, -13.176], [-5.876, 0.006, -12.443], [-3.199, 4.697, -12.442], [-9.569, 0.647, -12.466], [-6.832, 5.229, -12.404], [-4.024, 9.714, -12.359], [-10.651, 5.716, -12.369], [-3.736, 1.69, -11.622], [-7.413, 2.279, -11.589], [-11.071, 2.842, -11.456], [-10.015, -2.289, -11.332], [-8.362, 7.383, -11.301], [-4.513, 6.909, -11.32], [-5.195, 3.921, -10.909], [-1.504, 3.627, -10.89], [-7.843, -0.252, -10.871], [-8.918, 4.495, -10.926], [-4.038, -0.776, -10.851], [-10.049, -3.373, -8.889], [-10.123, 3.499, -8.814], [-8.09, 7.006, -8.756], [-4.092, 6.968, -8.781], [-6.001, 3.495, -8.608], [-1.996, 3.46, -8.516], [-4.02, -0.148, -8.493], [-8.021, -0.072, -8.472], [-8.088, 4.673, -7.844], [-2.083, 8.187, -7.915], [-1.986, 1.107, -7.798], [-4.006, 4.702, -7.771], [-6.0, 1.147, -7.792], [-10.021, 1.205, -7.785], [-8.074, -2.394, -7.749], [-6.068, 7.986, -7.727], [-8.027, -2.317, -5.325], [-10.033, 1.158, -5.325], [-6.02, 8.11, -5.325], [-6.02, 1.158, -5.325], [-8.027, 4.634, -5.325], [-2.007, 8.11, -5.325], [-2.007, 1.158, -5.325], [-4.013, 4.634, -5.325], [-6.02, -1.158, -4.506], [-8.027, 2.317, -4.506], [-4.013, 9.268, -4.506], [-4.013, 2.317, -4.506], [-6.02, 5.793, -4.506], [-10.033, 5.793, -4.506], [-10.033, -1.158, -4.506], [-2.007, 5.793, -4.506], [-6.02, -1.158, -2.048], [-8.027, 2.317, -2.048], [-4.013, 9.268, -2.048], [-4.013, 2.317, -2.048], [-6.02, 5.793, -2.048], [-10.033, 5.793, -2.048], [-10.033, -1.158, -2.048], [-2.007, 5.793, -2.048], [-4.013, 0.0, -1.229], [-6.02, 3.476, -1.229], [-2.007, 10.427, -1.229], [-2.007, 3.476, -1.229], [-4.013, 6.951, -1.229], [-8.027, 6.951, -1.229], [-8.027, 0.0, -1.229], [-10.033, 3.476, -1.229], [-4.013, 0.0, 1.229], [-6.02, 3.476, 1.229], [-2.007, 10.427, 1.229], [-2.007, 3.476, 1.229], [-4.013, 6.951, 1.229], [-8.027, 6.951, 1.229], [-8.027, 0.0, 1.229], [-10.033, 3.476, 1.229], [-2.007, 1.158, 2.048], [-4.013, 4.634, 2.048], [-8.027, -2.317, 2.048], [-10.033, 1.158, 2.048], [-2.007, 8.11, 2.048], [-6.02, 8.11, 2.048], [-6.02, 1.158, 2.048], [-8.027, 4.634, 2.048], [-2.007, 1.158, 4.506], [-4.013, 4.634, 4.506], [-8.027, -2.317, 4.506], [-10.033, 1.158, 4.506], [-2.007, 8.11, 4.506], [-6.02, 8.11, 4.506], [-6.02, 1.158, 4.506], [-8.027, 4.634, 4.506], [-10.033, -1.158, 5.325], [-2.007, 5.793, 5.325], [-6.02, -1.158, 5.325], [-8.027, 2.317, 5.325], [-10.033, 5.793, 5.325], [-4.013, 9.268, 5.325], [-4.013, 2.317, 5.325], [-6.02, 5.793, 5.325], [-6.056, 5.765, 7.764], [-2.023, 5.722, 7.762], [-5.982, -1.046, 7.754], [-10.07, 5.842, 7.776], [-4.006, 9.306, 7.775], [-8.011, 2.261, 7.767], [-9.996, -1.218, 7.891], [-3.94, 2.306, 7.899], [-8.033, 7.062, 8.448], [-4.042, 6.968, 8.451], [-10.059, 3.484, 8.438], [-6.013, 3.456, 8.646], [-7.984, -0.025, 8.756], [-1.901, 3.476, 8.828], [-3.969, -0.028, 8.784], [-2.023, 10.328, 8.842], [-7.036, 2.986, 10.837], [-8.136, 7.5, 10.812], [-10.448, 3.391, 10.817], [-4.297, 7.086, 10.833], [-7.616, 0.169, 11.288], [-1.318, 3.735, 11.331], [-3.833, -0.302, 11.342], [-2.078, 9.564, 11.389], [-4.803, 4.612, 11.577], [-8.46, 5.089, 11.546], [-2.507, 6.21, 12.313], [-10.126, 7.58, 12.315], [-1.686, 1.197, 12.326], [-5.313, 1.685, 12.395], [-6.293, 6.856, 12.378], [-9.022, 2.15, 12.432], [-4.121, 8.731, 13.033], [-5.808, -1.165, 13.056], [-9.499, -0.557, 13.186], [-10.524, 4.628, 13.225], [-3.138, 3.466, 13.283], [-6.782, 4.011, 13.347], [-3.59, 0.574, 14.115], [-8.352, 6.357, 14.105], [-1.987, 10.446, 14.117], [-7.267, 1.12, 14.149], [-4.591, 5.744, 14.165], [-0.958, 5.162, 14.184], [-6.102, 8.142, 14.897], [-7.77, -1.711, 14.926], [-2.48, 7.548, 14.936], [-1.421, 2.328, 14.991], [-8.816, 3.469, 15.006], [-5.093, 2.862, 15.038], [-9.268, 0.583, 15.854], [-10.306, 5.821, 15.839], [-2.928, 4.64, 15.883], [-1.931, -0.565, 15.848], [-6.617, 5.253, 15.851], [-5.584, -0.004, 15.847], [-9.764, -2.295, 16.722], [-10.794, 2.919, 16.737], [-3.403, 1.736, 16.749], [-4.43, 6.977, 16.728], [-7.094, 2.323, 16.742], [-8.093, 7.565, 16.709], [-7.574, -0.572, 17.616], [-8.597, 4.644, 17.624], [-1.215, 3.479, 17.632], [-2.249, 8.7, 17.621], [-4.917, 4.06, 17.634], [-3.907, -1.153, 17.617], [-9.074, 1.758, 18.495], [-10.085, 6.973, 18.483], [-2.73, 5.818, 18.495], [-1.715, 0.598, 18.504], [-6.415, 6.394, 18.483], [-5.395, 1.175, 18.506], [-9.553, -1.128, 19.368], [-10.582, 4.103, 19.345], [-3.202, 2.938, 19.354], [-4.238, 8.145, 19.368], [-6.89, 3.516, 19.351], [-5.892, -1.706, 19.366], [-2.045, 9.877, 20.255], [-1.02, 4.65, 20.239], [-3.71, 0.011, 20.261], [-4.71, 5.242, 20.239], [-7.376, 0.588, 20.254], [-8.398, 5.824, 20.24], [-7.861, -2.288, 21.148], [-8.88, 2.928, 21.096], [-1.504, 1.768, 21.134], [-2.532, 6.996, 21.113], [-5.174, 2.332, 21.122], [-6.229, 7.562, 21.154], [-9.346, 0.029, 22.042], [-10.387, 5.285, 21.991], [-2.991, 4.114, 21.994], [-4.035, 9.295, 22.045], [-6.691, 4.731, 21.982], [-5.686, -0.57, 22.073]]}, "structure_relaxed_in_r2scan": {"lattice_angstrom": [[-2.007, 10.427, 0.0], [-10.033, -3.476, 0.0], [0.463, 0.807, 37.019]], "species": ["Al", "Al", "Al", "Al", "Al", "Al", "Nb", "Nb", "Nb", "Nb", "Nb", "Nb", "Al", "Al", "Al", "Al", "Al", "Al", "Ge", "Al", "Al", "Al", "Al", "Al", "Ge", "Ge", "Ge", "Ge", "Ge", "Ge", "Ge", "Ge", "Ge", "Ge", "Ge", "Ge", "Ge", "Ge", "Ge", "Ge", "Ge", "Ge", "Ge", "Ge", "Ge", "Ge", "Ge", "Ge", "Ge", "Ge", "Ge", "Ge", "Ge", "Ge", "Ge", "Ge", "Ge", "Ge", "Ge", "Ge", "Ge", "Ge", "Ge", "Ge", "Ge", "Ge", "Ge", "Ge", "Ge", "Ge", "Ge", "Ge", "Ge", "Ge", "Ge", "Ge", "Ge", "Ge", "Ge", "Ge", "Ge", "Ge", "Ge", "Ge", "Ge", "Ge", "Ge", "Ge", "Ge", "Ge", "Ge", "Ge", "Ge", "Ge", "Ge", "Ge", "Ge", "Ge", "Ge", "Ge", "Ge", "Ge", "Ge", "Ge", "Ge", "Ge", "Ge", "Ge", "Ge", "Ge", "Ge", "Ge", "Ge", "Ge", "Ge", "Ge", "Ge", "Ge", "Ge", "Ge", "Ge", "Ge", "Ge", "Ge", "Ge", "Al", "Ge", "Ge", "Ge", "Ge", "Ge", "Ge", "Ge", "Ge", "Ge", "Al", "Al", "Al", "Al", "Al", "Al", "Nb", "Nb", "Nb", "Nb", "Nb", "Nb", "Al", "Al", "Al", "Al", "Al", "Al", "Al", "Al", "Al", "Al", "Al", "Al", "Al", "Al", "Al", "Al", "Al", "Al", "Nb", "Nb", "Nb", "Nb", "Nb", "Nb", "Al", "Al", "Al", "Al", "Al", "Al", "Al", "Al", "Al", "Al", "Al", "Al", "Al", "Al", "Al", "Al", "Al", "Al", "Nb", "Nb", "Nb", "Nb", "Nb", "Nb", "Al", "Al", "Al", "Al", "Al", "Al", "Al", "Al", "Al", "Al", "Al", "Al"], "cartesian_positions_angstrom": [[-1.286, 5.161, -14.222], [-7.611, 1.102, -14.241], [-3.887, 0.471, -14.2], [-4.963, 5.734, -14.188], [-0.258, -0.071, -14.146], [-8.674, 6.274, -14.105], [-5.454, 2.817, -13.415], [-9.141, 3.366, -13.432], [-2.771, 7.425, -13.347], [-1.763, 2.25, -13.277], [-8.097, -1.813, -13.199], [-6.434, 8.028, -13.178], [-5.925, -0.03, -12.439], [-3.274, 4.634, -12.456], [-9.614, 0.609, -12.469], [-6.9, 5.134, -12.418], [-4.068, 9.686, -12.328], [-10.72, 5.664, -12.363], [-3.821, 1.636, -11.649], [-7.455, 2.255, -11.598], [-11.148, 2.812, -11.461], [-10.066, -2.324, -11.313], [-8.392, 7.366, -11.247], [-4.495, 6.903, -11.268], [-5.246, 3.916, -10.89], [-1.539, 3.644, -10.883], [-7.891, -0.268, -10.858], [-9.022, 4.443, -10.937], [-4.106, -0.849, -10.829], [-10.064, -3.37, -8.872], [-10.078, 3.509, -8.759], [-8.091, 7.018, -8.729], [-4.088, 6.98, -8.754], [-5.988, 3.496, -8.564], [-2.008, 3.457, -8.504], [-4.033, -0.147, -8.477], [-8.031, -0.079, -8.451], [-8.064, 4.691, -7.822], [-2.073, 8.19, -7.913], [-2.002, 1.104, -7.802], [-3.996, 4.71, -7.765], [-6.01, 1.137, -7.794], [-10.024, 1.189, -7.786], [-8.084, -2.398, -7.741], [-6.068, 7.993, -7.713], [-8.027, -2.317, -5.325], [-10.033, 1.158, -5.325], [-6.02, 8.11, -5.325], [-6.02, 1.158, -5.325], [-8.027, 4.634, -5.325], [-2.007, 8.11, -5.325], [-2.007, 1.158, -5.325], [-4.013, 4.634, -5.325], [-6.02, -1.158, -4.506], [-8.027, 2.317, -4.506], [-4.013, 9.268, -4.506], [-4.013, 2.317, -4.506], [-6.02, 5.793, -4.506], [-10.033, 5.793, -4.506], [-10.033, -1.158, -4.506], [-2.007, 5.793, -4.506], [-6.02, -1.158, -2.048], [-8.027, 2.317, -2.048], [-4.013, 9.268, -2.048], [-4.013, 2.317, -2.048], [-6.02, 5.793, -2.048], [-10.033, 5.793, -2.048], [-10.033, -1.158, -2.048], [-2.007, 5.793, -2.048], [-4.013, 0.0, -1.229], [-6.02, 3.476, -1.229], [-2.007, 10.427, -1.229], [-2.007, 3.476, -1.229], [-4.013, 6.951, -1.229], [-8.027, 6.951, -1.229], [-8.027, 0.0, -1.229], [-10.033, 3.476, -1.229], [-4.013, 0.0, 1.229], [-6.02, 3.476, 1.229], [-2.007, 10.427, 1.229], [-2.007, 3.476, 1.229], [-4.013, 6.951, 1.229], [-8.027, 6.951, 1.229], [-8.027, 0.0, 1.229], [-10.033, 3.476, 1.229], [-2.007, 1.158, 2.048], [-4.013, 4.634, 2.048], [-8.027, -2.317, 2.048], [-10.033, 1.158, 2.048], [-2.007, 8.11, 2.048], [-6.02, 8.11, 2.048], [-6.02, 1.158, 2.048], [-8.027, 4.634, 2.048], [-2.007, 1.158, 4.506], [-4.013, 4.634, 4.506], [-8.027, -2.317, 4.506], [-10.033, 1.158, 4.506], [-2.007, 8.11, 4.506], [-6.02, 8.11, 4.506], [-6.02, 1.158, 4.506], [-8.027, 4.634, 4.506], [-10.033, -1.158, 5.325], [-2.007, 5.793, 5.325], [-6.02, -1.158, 5.325], [-8.027, 2.317, 5.325], [-10.033, 5.793, 5.325], [-4.013, 9.268, 5.325], [-4.013, 2.317, 5.325], [-6.02, 5.793, 5.325], [-6.051, 5.764, 7.766], [-2.013, 5.727, 7.757], [-5.982, -1.066, 7.737], [-10.04, 5.819, 7.79], [-4.008, 9.285, 7.767], [-8.013, 2.238, 7.769], [-10.01, -1.231, 7.87], [-3.938, 2.302, 7.884], [-8.016, 7.057, 8.448], [-4.038, 6.955, 8.45], [-10.045, 3.462, 8.463], [-5.996, 3.454, 8.633], [-7.995, -0.065, 8.707], [-1.903, 3.476, 8.789], [-3.97, -0.035, 8.74], [-2.013, 10.312, 8.778], [-7.064, 2.963, 10.802], [-8.072, 7.555, 10.805], [-10.564, 3.335, 10.82], [-4.29, 7.145, 10.832], [-7.66, 0.22, 11.206], [-1.29, 3.856, 11.244], [-3.853, -0.321, 11.29], [-2.052, 9.623, 11.326], [-4.809, 4.528, 11.484], [-8.434, 5.061, 11.472], [-2.544, 6.176, 12.303], [-10.09, 7.555, 12.268], [-1.69, 1.196, 12.305], [-5.289, 1.719, 12.372], [-6.301, 6.783, 12.356], [-9.016, 2.187, 12.436], [-4.133, 8.739, 13.0], [-5.806, -1.177, 13.029], [-9.506, -0.567, 13.128], [-10.523, 4.6, 13.189], [-3.121, 3.433, 13.245], [-6.781, 3.997, 13.342], [-3.595, 0.57, 14.1], [-8.36, 6.316, 14.098], [-1.965, 10.425, 14.093], [-7.263, 1.116, 14.118], [-4.607, 5.674, 14.145], [-0.957, 5.139, 14.16], [-6.114, 8.111, 14.864], [-7.772, -1.729, 14.891], [-2.479, 7.513, 14.892], [-1.408, 2.33, 14.973], [-8.809, 3.46, 14.995], [-5.087, 2.86, 15.018], [-9.257, 0.59, 15.832], [-10.297, 5.82, 15.838], [-2.918, 4.64, 15.873], [-1.914, -0.55, 15.832], [-6.618, 5.246, 15.842], [-5.581, 0.011, 15.834], [-9.754, -2.293, 16.695], [-10.786, 2.928, 16.707], [-3.394, 1.742, 16.724], [-4.422, 6.989, 16.682], [-7.088, 2.325, 16.724], [-8.089, 7.571, 16.677], [-7.568, -0.559, 17.586], [-8.591, 4.651, 17.598], [-1.205, 3.488, 17.607], [-2.246, 8.708, 17.584], [-4.91, 4.065, 17.606], [-3.895, -1.14, 17.581], [-9.067, 1.786, 18.471], [-10.076, 7.004, 18.458], [-2.722, 5.852, 18.464], [-1.705, 0.622, 18.475], [-6.402, 6.425, 18.449], [-5.383, 1.2, 18.479], [-9.541, -1.096, 19.35], [-10.577, 4.134, 19.326], [-3.193, 2.966, 19.335], [-4.226, 8.176, 19.343], [-6.883, 3.541, 19.333], [-5.88, -1.678, 19.344], [-2.03, 9.923, 20.212], [-1.01, 4.688, 20.202], [-3.696, 0.053, 20.223], [-4.702, 5.287, 20.191], [-7.363, 0.625, 20.22], [-8.384, 5.873, 20.194], [-7.851, -2.246, 21.112], [-8.875, 2.968, 21.071], [-1.488, 1.814, 21.091], [-2.525, 7.034, 21.085], [-5.166, 2.371, 21.081], [-6.219, 7.6, 21.118], [-9.322, 0.122, 22.015], [-10.371, 5.351, 21.956], [-2.979, 4.195, 21.952], [-4.025, 9.368, 22.011], [-6.682, 4.79, 21.937], [-5.659, -0.492, 22.039]]}}, {"contact_face": "(101)", "contact_strains_percent": [-0.7, -6.4], "area_angstrom2": 83.7, "formula": "Al55Ge82Nb20", "electron_barrier_eV": 0.7, "hole_barrier_eV": -0.05, "interface_energy_J_per_m2": 1.28, "k_mesh": [4, 2, 1], "largest_force_eV_per_angstrom": 0.118, "relaxation_settled": true, "thickest_mixed_layer_angstrom": 0.0, "contact_atoms": 75, "contact_atoms_over_3.6_angstrom_from_the_semiconductors": 45, "structure_from_the_learned_potential": {"lattice_angstrom": [[0.0, 6.951, 0.0], [-12.04, 0.0, 0.0], [-6.053, -0.415, 36.252]], "species": ["Al", "Al", "Al", "Al", "Al", "Al", "Al", "Al", "Al", "Al", "Nb", "Nb", "Nb", "Nb", "Nb", "Al", "Al", "Al", "Al", "Al", "Ge", "Ge", "Ge", "Ge", "Ge", "Ge", "Ge", "Ge", "Ge", "Ge", "Ge", "Ge", "Ge", "Ge", "Ge", "Ge", "Ge", "Ge", "Ge", "Ge", "Ge", "Ge", "Ge", "Ge", "Ge", "Ge", "Ge", "Ge", "Ge", "Ge", "Ge", "Ge", "Ge", "Ge", "Ge", "Ge", "Ge", "Ge", "Ge", "Ge", "Ge", "Ge", "Ge", "Ge", "Ge", "Ge", "Ge", "Ge", "Ge", "Ge", "Ge", "Ge", "Ge", "Ge", "Ge", "Ge", "Ge", "Ge", "Ge", "Ge", "Ge", "Ge", "Ge", "Ge", "Ge", "Ge", "Ge", "Ge", "Ge", "Ge", "Ge", "Ge", "Ge", "Ge", "Ge", "Ge", "Ge", "Ge", "Ge", "Ge", "Ge", "Ge", "Al", "Al", "Al", "Al", "Al", "Nb", "Nb", "Nb", "Nb", "Nb", "Al", "Al", "Al", "Al", "Al", "Al", "Al", "Al", "Al", "Al", "Al", "Al", "Al", "Al", "Al", "Nb", "Nb", "Nb", "Nb", "Nb", "Al", "Al", "Al", "Al", "Al", "Al", "Al", "Al", "Al", "Al", "Al", "Al", "Al", "Al", "Al", "Nb", "Nb", "Nb", "Nb", "Nb", "Al", "Al", "Al", "Al", "Al"], "cartesian_positions_angstrom": [[-10.17, 3.396, -14.54], [-7.771, 6.163, -14.541], [-0.536, 0.599, -14.548], [-2.967, 4.75, -14.547], [-5.376, 1.968, -14.54], [-0.832, 3.155, -13.66], [-3.255, 0.338, -13.66], [-10.444, 5.963, -13.604], [-5.698, 4.486, -13.583], [-8.061, 1.756, -13.556], [-3.582, 2.872, -12.766], [-8.396, 4.339, -12.749], [-1.182, 5.683, -12.761], [-5.978, 0.121, -12.764], [-10.804, 1.551, -12.746], [-1.493, 1.321, -11.917], [-3.92, 5.412, -11.878], [-11.15, 4.148, -11.844], [-6.347, 2.672, -11.625], [-8.758, 6.955, -11.596], [-4.224, 0.98, -11.004], [-1.938, 3.886, -10.97], [-11.658, 6.791, -10.926], [-6.799, 5.357, -10.916], [-9.277, 2.708, -10.877], [-6.049, 3.528, -8.887], [-8.026, 6.902, -8.842], [-4.015, 0.133, -8.643], [-9.944, 3.406, -8.586], [-1.969, 3.56, -8.552], [-11.97, 6.952, -8.52], [-6.089, 1.212, -7.84], [-4.065, 4.68, -7.863], [-7.981, 4.649, -7.784], [-1.975, 1.202, -7.792], [-11.966, 4.623, -7.763], [-9.95, 1.113, -7.737], [-6.02, 1.158, -5.325], [-8.027, 4.634, -5.325], [-2.007, 1.158, -5.325], [-4.013, 4.634, -5.325], [-10.033, 1.158, -5.325], [0.0, 4.634, -5.325], [-4.013, 2.317, -4.506], [-6.02, 5.793, -4.506], [0.0, 2.317, -4.506], [-2.007, 5.793, -4.506], [-8.027, 2.317, -4.506], [-10.033, 5.793, -4.506], [-4.013, 2.317, -2.048], [-6.02, 5.793, -2.048], [0.0, 2.317, -2.048], [-2.007, 5.793, -2.048], [-8.027, 2.317, -2.048], [-10.033, 5.793, -2.048], [-2.007, 3.476, -1.229], [-4.013, 6.951, -1.229], [-10.033, 3.476, -1.229], [0.0, 6.951, -1.229], [-6.02, 3.476, -1.229], [-8.027, 6.951, -1.229], [-2.007, 3.476, 1.229], [-4.013, 6.951, 1.229], [-10.033, 3.476, 1.229], [0.0, 6.951, 1.229], [-6.02, 3.476, 1.229], [-8.027, 6.951, 1.229], [0.0, 4.634, 2.048], [-2.007, 1.158, 2.048], [-8.027, 4.634, 2.048], [-10.033, 1.158, 2.048], [-4.013, 4.634, 2.048], [-6.02, 1.158, 2.048], [0.0, 4.634, 4.506], [-2.007, 1.158, 4.506], [-8.027, 4.634, 4.506], [-10.033, 1.158, 4.506], [-4.013, 4.634, 4.506], [-6.02, 1.158, 4.506], [-10.033, 5.793, 5.325], [0.0, 2.317, 5.325], [-6.02, 5.793, 5.325], [-8.027, 2.317, 5.325], [-2.007, 5.793, 5.325], [-4.013, 2.317, 5.325], [-2.091, 5.844, 7.744], [-0.067, 2.323, 7.767], [-4.07, 2.323, 7.768], [-10.052, 5.75, 7.803], [-5.974, 5.74, 7.821], [-7.961, 2.283, 7.872], [-0.063, 6.94, 8.524], [-2.097, 3.541, 8.554], [-10.062, 3.383, 8.565], [-8.02, 6.827, 8.686], [-4.048, 0.066, 8.792], [-5.976, 3.457, 8.902], [-5.114, 1.396, 10.884], [-2.671, 4.106, 10.879], [-0.317, 0.053, 10.937], [-10.039, 2.952, 10.972], [-7.719, 5.829, 11.002], [-5.607, 4.123, 11.582], [-3.198, 6.803, 11.641], [-8.029, 1.414, 11.845], [-0.803, 2.68, 11.868], [-10.464, 5.515, 11.906], [-1.15, 5.276, 12.749], [-3.56, 2.476, 12.741], [-10.77, 1.145, 12.763], [-8.373, 3.948, 12.761], [-5.974, 6.692, 12.766], [-3.907, 5.05, 13.56], [-6.26, 2.331, 13.574], [-1.511, 0.86, 13.616], [-8.697, 6.488, 13.646], [-11.119, 3.675, 13.66], [-8.975, 2.066, 14.54], [-6.574, 4.843, 14.537], [-1.779, 3.418, 14.534], [-11.408, 6.219, 14.544], [-4.174, 0.646, 14.535], [-6.875, 0.46, 15.412], [-4.473, 3.22, 15.407], [-11.715, 1.815, 15.429], [-9.294, 4.616, 15.432], [-2.086, 5.977, 15.415], [-4.79, 5.76, 16.332], [-2.386, 1.579, 16.336], [-9.61, 0.203, 16.336], [-7.194, 2.989, 16.331], [-12.021, 4.362, 16.337], [-5.094, 1.355, 17.215], [-2.693, 4.125, 17.222], [-9.917, 2.739, 17.225], [-7.501, 5.531, 17.216], [-0.29, 6.901, 17.225], [-7.794, 1.119, 18.119], [-5.385, 3.901, 18.12], [-0.576, 2.496, 18.125], [-10.207, 5.28, 18.125], [-2.98, 6.673, 18.122], [-5.68, 6.454, 19.024], [-3.278, 2.277, 19.028], [-10.509, 0.874, 19.031], [-8.093, 3.667, 19.023], [-0.877, 5.046, 19.034], [-3.585, 4.824, 19.914], [-1.182, 0.643, 19.918], [-8.4, 6.204, 19.914], [-5.99, 2.044, 19.912], [-10.816, 3.415, 19.919], [-3.886, 0.424, 20.836], [-1.501, 3.178, 20.843], [-8.713, 1.792, 20.815], [-6.293, 4.592, 20.822], [-11.134, 5.944, 20.834]]}, "structure_relaxed_in_r2scan": {"lattice_angstrom": [[0.0, 6.951, 0.0], [-12.04, 0.0, 0.0], [-5.968, -0.42, 36.228]], "species": ["Al", "Al", "Al", "Al", "Al", "Al", "Al", "Al", "Al", "Al", "Nb", "Nb", "Nb", "Nb", "Nb", "Al", "Al", "Al", "Al", "Al", "Ge", "Ge", "Ge", "Ge", "Ge", "Ge", "Ge", "Ge", "Ge", "Ge", "Ge", "Ge", "Ge", "Ge", "Ge", "Ge", "Ge", "Ge", "Ge", "Ge", "Ge", "Ge", "Ge", "Ge", "Ge", "Ge", "Ge", "Ge", "Ge", "Ge", "Ge", "Ge", "Ge", "Ge", "Ge", "Ge", "Ge", "Ge", "Ge", "Ge", "Ge", "Ge", "Ge", "Ge", "Ge", "Ge", "Ge", "Ge", "Ge", "Ge", "Ge", "Ge", "Ge", "Ge", "Ge", "Ge", "Ge", "Ge", "Ge", "Ge", "Ge", "Ge", "Ge", "Ge", "Ge", "Ge", "Ge", "Ge", "Ge", "Ge", "Ge", "Ge", "Ge", "Ge", "Ge", "Ge", "Ge", "Ge", "Ge", "Ge", "Ge", "Ge", "Al", "Al", "Al", "Al", "Al", "Nb", "Nb", "Nb", "Nb", "Nb", "Al", "Al", "Al", "Al", "Al", "Al", "Al", "Al", "Al", "Al", "Al", "Al", "Al", "Al", "Al", "Nb", "Nb", "Nb", "Nb", "Nb", "Al", "Al", "Al", "Al", "Al", "Al", "Al", "Al", "Al", "Al", "Al", "Al", "Al", "Al", "Al", "Nb", "Nb", "Nb", "Nb", "Nb", "Al", "Al", "Al", "Al", "Al"], "cartesian_positions_angstrom": [[-10.227, 3.346, -14.525], [-7.789, 6.108, -14.537], [-0.568, 0.554, -14.528], [-2.99, 4.71, -14.526], [-5.414, 1.921, -14.507], [-0.858, 3.115, -13.624], [-3.286, 0.302, -13.635], [-10.447, 5.925, -13.572], [-5.724, 4.417, -13.584], [-8.136, 1.672, -13.548], [-3.599, 2.833, -12.722], [-8.419, 4.272, -12.793], [-1.201, 5.651, -12.721], [-6.004, 0.054, -12.709], [-10.843, 1.501, -12.707], [-1.512, 1.28, -11.894], [-3.901, 5.381, -11.893], [-11.124, 4.1, -11.843], [-6.492, 2.489, -11.613], [-8.714, 6.842, -11.467], [-4.239, 0.955, -10.959], [-1.983, 3.877, -10.932], [-11.695, 6.809, -10.866], [-6.6, 5.014, -11.015], [-9.266, 2.696, -10.812], [-6.094, 3.594, -8.803], [-8.155, 6.982, -8.856], [-4.049, 0.158, -8.61], [-9.98, 3.458, -8.571], [-1.982, 3.562, -8.528], [-11.998, 6.972, -8.477], [-6.165, 1.205, -7.87], [-4.073, 4.696, -7.86], [-8.038, 4.73, -7.78], [-2.006, 1.206, -7.786], [-11.994, 4.642, -7.754], [-9.998, 1.169, -7.713], [-6.02, 1.158, -5.325], [-8.027, 4.634, -5.325], [-2.007, 1.158, -5.325], [-4.013, 4.634, -5.325], [-10.033, 1.158, -5.325], [0.0, 4.634, -5.325], [-4.013, 2.317, -4.506], [-6.02, 5.793, -4.506], [0.0, 2.317, -4.506], [-2.007, 5.793, -4.506], [-8.027, 2.317, -4.506], [-10.033, 5.793, -4.506], [-4.013, 2.317, -2.048], [-6.02, 5.793, -2.048], [0.0, 2.317, -2.048], [-2.007, 5.793, -2.048], [-8.027, 2.317, -2.048], [-10.033, 5.793, -2.048], [-2.007, 3.476, -1.229], [-4.013, 6.951, -1.229], [-10.033, 3.476, -1.229], [0.0, 6.951, -1.229], [-6.02, 3.476, -1.229], [-8.027, 6.951, -1.229], [-2.007, 3.476, 1.229], [-4.013, 6.951, 1.229], [-10.033, 3.476, 1.229], [0.0, 6.951, 1.229], [-6.02, 3.476, 1.229], [-8.027, 6.951, 1.229], [0.0, 4.634, 2.048], [-2.007, 1.158, 2.048], [-8.027, 4.634, 2.048], [-10.033, 1.158, 2.048], [-4.013, 4.634, 2.048], [-6.02, 1.158, 2.048], [0.0, 4.634, 4.506], [-2.007, 1.158, 4.506], [-8.027, 4.634, 4.506], [-10.033, 1.158, 4.506], [-4.013, 4.634, 4.506], [-6.02, 1.158, 4.506], [-10.033, 5.793, 5.325], [0.0, 2.317, 5.325], [-6.02, 5.793, 5.325], [-8.027, 2.317, 5.325], [-2.007, 5.793, 5.325], [-4.013, 2.317, 5.325], [-2.116, 5.868, 7.749], [-0.064, 2.356, 7.778], [-4.086, 2.375, 7.736], [-10.069, 5.788, 7.819], [-6.014, 5.77, 7.777], [-7.939, 2.331, 7.893], [-0.094, 6.968, 8.516], [-2.105, 3.558, 8.519], [-10.063, 3.412, 8.568], [-8.032, 6.856, 8.678], [-4.108, 0.112, 8.676], [-5.954, 3.537, 8.862], [-4.999, 1.19, 10.818], [-2.645, 4.029, 10.853], [-0.223, -0.049, 10.936], [-9.94, 2.879, 10.955], [-7.673, 5.848, 10.997], [-5.492, 4.048, 11.43], [-3.158, 6.721, 11.791], [-7.942, 1.365, 11.868], [-0.755, 2.64, 11.905], [-10.392, 5.442, 11.931], [-1.059, 5.206, 12.758], [-3.462, 2.388, 12.746], [-10.707, 1.067, 12.75], [-8.313, 3.871, 12.747], [-5.907, 6.593, 12.8], [-3.858, 4.942, 13.594], [-6.151, 2.275, 13.546], [-1.423, 0.791, 13.637], [-8.617, 6.417, 13.657], [-11.04, 3.602, 13.666], [-8.903, 1.994, 14.546], [-6.53, 4.772, 14.562], [-1.709, 3.357, 14.557], [-11.334, 6.159, 14.565], [-4.094, 0.562, 14.544], [-6.806, 0.4, 15.414], [-4.42, 3.139, 15.44], [-11.651, 1.754, 15.461], [-9.239, 4.546, 15.449], [-2.023, 5.912, 15.444], [-4.726, 5.686, 16.344], [-2.317, 1.512, 16.35], [-9.545, 0.138, 16.345], [-7.133, 2.919, 16.337], [-11.949, 4.295, 16.347], [-5.029, 1.282, 17.223], [-2.622, 4.057, 17.228], [-9.844, 2.674, 17.232], [-7.435, 5.468, 17.216], [-0.216, 6.834, 17.232], [-7.739, 1.062, 18.124], [-5.333, 3.842, 18.126], [-0.516, 2.441, 18.139], [-10.147, 5.225, 18.134], [-2.921, 6.611, 18.128], [-5.629, 6.395, 19.026], [-3.225, 2.218, 19.031], [-10.45, 0.82, 19.037], [-8.037, 3.617, 19.03], [-0.816, 4.988, 19.04], [-3.524, 4.764, 19.909], [-1.116, 0.582, 19.918], [-8.341, 6.152, 19.918], [-5.934, 1.985, 19.907], [-10.746, 3.36, 19.922], [-3.826, 0.356, 20.813], [-1.437, 3.11, 20.832], [-8.644, 1.744, 20.807], [-6.223, 4.537, 20.809], [-11.062, 5.891, 20.831]]}}, {"contact_face": "(101)", "contact_strains_percent": [-0.7, -6.4], "area_angstrom2": 83.7, "formula": "Al54Ge83Nb20", "electron_barrier_eV": 0.69, "hole_barrier_eV": -0.04, "interface_energy_J_per_m2": 1.31, "rough_electron_barriers_at_the_semiconductors_upper_and_lower_faces_from_the_field_in_its_middle_eV": [0.74, 0.64], "k_mesh": [4, 2, 1], "largest_force_eV_per_angstrom": 0.094, "relaxation_settled": true, "thickest_mixed_layer_angstrom": 0.1, "contact_atoms": 74, "contact_atoms_over_3.6_angstrom_from_the_semiconductors": 44, "structure_from_the_learned_potential": {"lattice_angstrom": [[0.0, 6.951, 0.0], [-12.04, 0.0, 0.0], [4.92, 1.647, 36.308]], "species": ["Al", "Al", "Al", "Al", "Al", "Al", "Al", "Al", "Al", "Al", "Nb", "Nb", "Nb", "Nb", "Nb", "Al", "Al", "Al", "Ge", "Al", "Ge", "Ge", "Ge", "Ge", "Ge", "Ge", "Ge", "Ge", "Ge", "Ge", "Ge", "Ge", "Ge", "Ge", "Ge", "Ge", "Ge", "Ge", "Ge", "Ge", "Ge", "Ge", "Ge", "Ge", "Ge", "Ge", "Ge", "Ge", "Ge", "Ge", "Ge", "Ge", "Ge", "Ge", "Ge", "Ge", "Ge", "Ge", "Ge", "Ge", "Ge", "Ge", "Ge", "Ge", "Ge", "Ge", "Ge", "Ge", "Ge", "Ge", "Ge", "Ge", "Ge", "Ge", "Ge", "Ge", "Ge", "Ge", "Ge", "Ge", "Ge", "Ge", "Ge", "Ge", "Ge", "Ge", "Ge", "Ge", "Ge", "Ge", "Ge", "Ge", "Ge", "Ge", "Ge", "Ge", "Ge", "Ge", "Ge", "Ge", "Ge", "Ge", "Al", "Al", "Al", "Al", "Al", "Nb", "Nb", "Nb", "Nb", "Nb", "Al", "Al", "Al", "Al", "Al", "Al", "Al", "Al", "Al", "Al", "Al", "Al", "Al", "Al", "Al", "Nb", "Nb", "Nb", "Nb", "Nb", "Al", "Al", "Al", "Al", "Al", "Al", "Al", "Al", "Al", "Al", "Al", "Al", "Al", "Al", "Al", "Nb", "Nb", "Nb", "Nb", "Nb", "Al", "Al", "Al", "Al", "Al"], "cartesian_positions_angstrom": [[-8.459, 1.608, -14.608], [-1.251, 2.948, -14.577], [-10.856, 5.768, -14.576], [-3.666, 0.147, -14.572], [-6.071, 4.338, -14.559], [-10.581, 3.233, -13.735], [-0.96, 0.386, -13.722], [-8.145, 6.006, -13.681], [-3.392, 4.54, -13.668], [-5.769, 1.808, -13.631], [-10.234, 0.728, -12.8], [-3.048, 1.995, -12.776], [-0.585, 4.805, -12.771], [-7.892, 3.428, -12.745], [-5.472, 6.188, -12.756], [-0.381, 2.183, -11.946], [-2.642, 6.328, -11.919], [-9.87, 5.215, -11.912], [-7.568, 0.9, -11.877], [-5.06, 3.567, -11.703], [-10.018, 2.853, -11.046], [-11.899, 6.636, -10.99], [-2.222, 3.719, -10.952], [-4.44, 0.761, -10.886], [-6.983, 5.075, -10.862], [-7.94, -0.038, -8.915], [-5.96, 3.526, -8.845], [-9.977, 3.395, -8.584], [-11.999, 6.926, -8.56], [-4.016, 0.096, -8.565], [-2.017, 3.534, -8.534], [-7.957, 4.655, -7.813], [-6.062, 1.214, -7.816], [-9.929, 1.068, -7.804], [-4.05, 4.69, -7.786], [-1.978, 1.189, -7.78], [-11.995, 4.6, -7.775], [-6.02, 1.158, -5.325], [-8.027, 4.634, -5.325], [-2.007, 1.158, -5.325], [-4.013, 4.634, -5.325], [-10.033, 1.158, -5.325], [0.0, 4.634, -5.325], [-4.013, 2.317, -4.506], [-6.02, 5.793, -4.506], [0.0, 2.317, -4.506], [-2.007, 5.793, -4.506], [-8.027, 2.317, -4.506], [-10.033, 5.793, -4.506], [-4.013, 2.317, -2.048], [-6.02, 5.793, -2.048], [0.0, 2.317, -2.048], [-2.007, 5.793, -2.048], [-8.027, 2.317, -2.048], [-10.033, 5.793, -2.048], [-2.007, 3.476, -1.229], [-4.013, 6.951, -1.229], [-10.033, 3.476, -1.229], [0.0, 6.951, -1.229], [-6.02, 3.476, -1.229], [-8.027, 6.951, -1.229], [-2.007, 3.476, 1.229], [-4.013, 6.951, 1.229], [-10.033, 3.476, 1.229], [0.0, 6.951, 1.229], [-6.02, 3.476, 1.229], [-8.027, 6.951, 1.229], [0.0, 4.634, 2.048], [-2.007, 1.158, 2.048], [-8.027, 4.634, 2.048], [-10.033, 1.158, 2.048], [-4.013, 4.634, 2.048], [-6.02, 1.158, 2.048], [0.0, 4.634, 4.506], [-2.007, 1.158, 4.506], [-8.027, 4.634, 4.506], [-10.033, 1.158, 4.506], [-4.013, 4.634, 4.506], [-6.02, 1.158, 4.506], [-10.033, 5.793, 5.325], [0.0, 2.317, 5.325], [-6.02, 5.793, 5.325], [-8.027, 2.317, 5.325], [-2.007, 5.793, 5.325], [-4.013, 2.317, 5.325], [-10.049, 5.78, 7.778], [-7.996, 2.263, 7.781], [-0.053, 2.369, 7.786], [-5.969, 5.727, 7.789], [-2.089, 5.864, 7.791], [-4.081, 2.279, 7.851], [-10.021, 3.436, 8.524], [-12.068, 0.042, 8.559], [-7.999, 6.86, 8.553], [-2.077, 3.56, 8.656], [-6.092, 3.429, 8.832], [-4.08, 6.924, 8.901], [-7.532, 6.269, 10.889], [-5.048, 2.008, 10.904], [-9.848, 3.357, 10.944], [-0.111, 0.444, 10.976], [-2.382, 4.471, 11.01], [-4.508, 6.228, 11.591], [-6.963, 3.548, 11.667], [-2.124, 1.961, 11.863], [-9.373, 0.73, 11.893], [-11.731, 4.842, 11.913], [-6.593, 0.922, 12.745], [-9.001, 5.079, 12.761], [-4.17, 3.657, 12.764], [-11.423, 2.258, 12.779], [-1.776, 6.395, 12.778], [-6.24, 5.302, 13.562], [-3.894, 1.063, 13.588], [-8.642, 2.54, 13.631], [-1.453, 3.857, 13.661], [-11.077, 6.673, 13.676], [-5.968, 2.751, 14.545], [-8.364, 6.929, 14.549], [-1.171, 1.325, 14.554], [-3.57, 5.498, 14.552], [-10.777, 4.125, 14.559], [-10.478, 1.578, 15.439], [-5.679, 0.179, 15.419], [-8.062, 4.373, 15.426], [-0.86, 5.728, 15.442], [-3.279, 2.936, 15.422], [-0.544, 3.19, 16.345], [-7.765, 1.82, 16.351], [-10.171, 5.983, 16.349], [-2.959, 0.41, 16.34], [-5.362, 4.594, 16.346], [-0.238, 0.648, 17.227], [-7.458, 6.224, 17.232], [-9.862, 3.438, 17.228], [-2.651, 4.818, 17.223], [-5.057, 2.047, 17.226], [-9.572, 0.887, 18.14], [-4.758, 6.456, 18.138], [-7.164, 3.677, 18.14], [-11.98, 5.052, 18.135], [-2.35, 2.275, 18.133], [-11.688, 2.501, 19.031], [-6.873, 1.127, 19.038], [-9.284, 5.285, 19.037], [-2.054, 6.68, 19.032], [-4.463, 3.908, 19.031], [-1.744, 4.141, 19.924], [-8.978, 2.742, 19.933], [-11.387, 6.908, 19.928], [-4.151, 1.371, 19.934], [-6.567, 5.541, 19.935], [-1.429, 1.603, 20.834], [-8.673, 0.187, 20.832], [-11.081, 4.358, 20.835], [-3.837, 5.787, 20.828], [-6.253, 2.997, 20.825]]}, "structure_relaxed_in_r2scan": {"lattice_angstrom": [[0.0, 6.951, 0.0], [-12.04, 0.0, 0.0], [4.911, 1.656, 36.284]], "species": ["Al", "Al", "Al", "Al", "Al", "Al", "Al", "Al", "Al", "Al", "Nb", "Nb", "Nb", "Nb", "Nb", "Al", "Al", "Al", "Ge", "Al", "Ge", "Ge", "Ge", "Ge", "Ge", "Ge", "Ge", "Ge", "Ge", "Ge", "Ge", "Ge", "Ge", "Ge", "Ge", "Ge", "Ge", "Ge", "Ge", "Ge", "Ge", "Ge", "Ge", "Ge", "Ge", "Ge", "Ge", "Ge", "Ge", "Ge", "Ge", "Ge", "Ge", "Ge", "Ge", "Ge", "Ge", "Ge", "Ge", "Ge", "Ge", "Ge", "Ge", "Ge", "Ge", "Ge", "Ge", "Ge", "Ge", "Ge", "Ge", "Ge", "Ge", "Ge", "Ge", "Ge", "Ge", "Ge", "Ge", "Ge", "Ge", "Ge", "Ge", "Ge", "Ge", "Ge", "Ge", "Ge", "Ge", "Ge", "Ge", "Ge", "Ge", "Ge", "Ge", "Ge", "Ge", "Ge", "Ge", "Ge", "Ge", "Ge", "Al", "Al", "Al", "Al", "Al", "Nb", "Nb", "Nb", "Nb", "Nb", "Al", "Al", "Al", "Al", "Al", "Al", "Al", "Al", "Al", "Al", "Al", "Al", "Al", "Al", "Al", "Nb", "Nb", "Nb", "Nb", "Nb", "Al", "Al", "Al", "Al", "Al", "Al", "Al", "Al", "Al", "Al", "Al", "Al", "Al", "Al", "Al", "Nb", "Nb", "Nb", "Nb", "Nb", "Al", "Al", "Al", "Al", "Al"], "cartesian_positions_angstrom": [[-8.463, 1.592, -14.591], [-1.245, 2.947, -14.574], [-10.856, 5.767, -14.574], [-3.646, 0.145, -14.57], [-6.068, 4.334, -14.558], [-10.568, 3.227, -13.708], [-0.951, 0.381, -13.696], [-8.13, 6.014, -13.636], [-3.395, 4.531, -13.67], [-5.746, 1.809, -13.618], [-10.254, 0.708, -12.773], [-3.03, 1.988, -12.762], [-0.58, 4.795, -12.756], [-7.871, 3.413, -12.744], [-5.45, 6.184, -12.789], [-0.393, 2.196, -11.92], [-2.678, 6.309, -11.928], [-9.873, 5.188, -11.899], [-7.523, 0.932, -11.824], [-5.059, 3.608, -11.689], [-10.005, 2.816, -11.045], [-11.879, 6.62, -10.972], [-2.229, 3.709, -10.91], [-4.461, 0.732, -10.856], [-6.979, 5.13, -10.839], [-7.933, -0.064, -8.887], [-5.979, 3.549, -8.847], [-9.99, 3.416, -8.587], [-12.024, 6.953, -8.553], [-4.035, 0.11, -8.541], [-2.025, 3.547, -8.511], [-7.964, 4.646, -7.794], [-6.074, 1.226, -7.819], [-9.938, 1.076, -7.833], [-4.068, 4.692, -7.784], [-2.0, 1.198, -7.777], [-12.005, 4.617, -7.779], [-6.02, 1.158, -5.325], [-8.027, 4.634, -5.325], [-2.007, 1.158, -5.325], [-4.013, 4.634, -5.325], [-10.033, 1.158, -5.325], [0.0, 4.634, -5.325], [-4.013, 2.317, -4.506], [-6.02, 5.793, -4.506], [0.0, 2.317, -4.506], [-2.007, 5.793, -4.506], [-8.027, 2.317, -4.506], [-10.033, 5.793, -4.506], [-4.013, 2.317, -2.048], [-6.02, 5.793, -2.048], [0.0, 2.317, -2.048], [-2.007, 5.793, -2.048], [-8.027, 2.317, -2.048], [-10.033, 5.793, -2.048], [-2.007, 3.476, -1.229], [-4.013, 6.951, -1.229], [-10.033, 3.476, -1.229], [0.0, 6.951, -1.229], [-6.02, 3.476, -1.229], [-8.027, 6.951, -1.229], [-2.007, 3.476, 1.229], [-4.013, 6.951, 1.229], [-10.033, 3.476, 1.229], [0.0, 6.951, 1.229], [-6.02, 3.476, 1.229], [-8.027, 6.951, 1.229], [0.0, 4.634, 2.048], [-2.007, 1.158, 2.048], [-8.027, 4.634, 2.048], [-10.033, 1.158, 2.048], [-4.013, 4.634, 2.048], [-6.02, 1.158, 2.048], [0.0, 4.634, 4.506], [-2.007, 1.158, 4.506], [-8.027, 4.634, 4.506], [-10.033, 1.158, 4.506], [-4.013, 4.634, 4.506], [-6.02, 1.158, 4.506], [-10.033, 5.793, 5.325], [0.0, 2.317, 5.325], [-6.02, 5.793, 5.325], [-8.027, 2.317, 5.325], [-2.007, 5.793, 5.325], [-4.013, 2.317, 5.325], [-10.017, 5.757, 7.783], [-7.961, 2.242, 7.782], [-0.034, 2.345, 7.798], [-5.941, 5.708, 7.769], [-2.08, 5.856, 7.795], [-4.074, 2.251, 7.846], [-9.992, 3.402, 8.513], [-12.04, 0.003, 8.556], [-7.964, 6.827, 8.532], [-2.067, 3.544, 8.623], [-6.06, 3.403, 8.811], [-4.074, 6.886, 8.904], [-7.475, 6.283, 10.86], [-5.065, 2.055, 10.872], [-9.879, 3.404, 10.928], [-0.145, 0.471, 10.962], [-2.347, 4.426, 11.002], [-4.566, 6.209, 11.489], [-6.922, 3.574, 11.707], [-2.136, 1.966, 11.892], [-9.341, 0.713, 11.921], [-11.74, 4.855, 11.925], [-6.63, 0.949, 12.763], [-9.034, 5.089, 12.755], [-4.177, 3.693, 12.778], [-11.427, 2.278, 12.754], [-1.772, 6.418, 12.759], [-6.252, 5.334, 13.582], [-3.938, 1.066, 13.558], [-8.657, 2.561, 13.63], [-1.472, 3.877, 13.668], [-11.097, 6.692, 13.668], [-5.99, 2.78, 14.549], [-8.392, 6.94, 14.558], [-1.185, 1.344, 14.556], [-3.569, 5.522, 14.559], [-10.796, 4.135, 14.567], [-10.48, 1.588, 15.458], [-5.677, 0.199, 15.44], [-8.067, 4.381, 15.45], [-0.858, 5.746, 15.451], [-3.286, 2.946, 15.42], [-0.551, 3.205, 16.349], [-7.774, 1.832, 16.351], [-10.184, 5.994, 16.35], [-2.964, 0.427, 16.341], [-5.368, 4.61, 16.349], [-0.255, 0.665, 17.225], [-7.475, 6.241, 17.229], [-9.88, 3.454, 17.228], [-2.664, 4.833, 17.22], [-5.068, 2.066, 17.225], [-9.584, 0.897, 18.132], [-4.764, 6.466, 18.129], [-7.172, 3.686, 18.133], [-11.995, 5.065, 18.132], [-2.36, 2.287, 18.128], [-11.692, 2.508, 19.03], [-6.87, 1.133, 19.037], [-9.286, 5.292, 19.035], [-2.058, 6.688, 19.033], [-4.464, 3.918, 19.037], [-1.758, 4.147, 19.917], [-8.984, 2.752, 19.92], [-11.394, 6.918, 19.92], [-4.161, 1.375, 19.916], [-6.573, 5.546, 19.922], [-1.45, 1.617, 20.819], [-8.685, 0.203, 20.803], [-11.099, 4.367, 20.805], [-3.85, 5.805, 20.822], [-6.27, 3.004, 20.812]]}}], "notes_on_the_results": {"notes": ["at hole barriers under 0.02 eV the Fermi level is inside r²SCAN's own valence band, whose holes may hold the barrier up", "the search could add or remove atoms at the chemical potentials given, as if from a reservoir, and the interface energy includes what that gained; had the two crystals been their only source, with pure elements left over, the same cells would give 1.36 J/m², or less if those elements reacted in turn"]}, "run_times": ["structure search with the learned potential PET-MAD, 5 runs (157 to 207 atoms): 507 to 1,001 s each on 16 vCPUs (AMD EPYC, Intel Xeon).", "r²SCAN relaxation in our DFT code (207 atoms): 309 s on 60 vCPUs (AMD EPYC).", "r²SCAN single point in our DFT code (207 atoms): 621 s on 60 vCPUs (AMD EPYC).", "r²SCAN relaxation in our DFT code, 2 runs (157 atoms): 130 to 328 s each on 16 vCPUs (AMD EPYC).", "r²SCAN single point in our DFT code, 2 runs (157 atoms): 157 to 160 s each on 16 vCPUs (AMD EPYC)."]}